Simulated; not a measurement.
{"formula": "CaVF6", "space_group": "P-1", "property": "magnetic ground state among collinear orders", "method": {"name": "r²SCAN+U (U = 1 eV on V)", "program": "dft", "known_error": "On oxides and halides with a U in our tests, it told rightly whether a magnet has a net moment or is an antiferromagnet in 158 of 184, missed measured ordered moments by 0.3 μB on average, and gave an order to 10 of 11 that really have none. Its competing phases and elements may have used one too. Put on one zero, their energies agreed within 0.13 meV per atom in nine of ten, but about one magnetic run in fifty ended in another state."}, "notes": ["The moments are spins alone, and a site's is that within a sphere whose radius is about 0.4 of its atom's shortest bond.", "The crystal's structure is within 0.1 Å of space group R-3.", "In our tests on five chlorides and bromides, the gap in r²SCAN with a U was up to 1.5 eV too narrow. We have tested no fluoride, whose gap may be several eV too narrow.", "A U can give moments to a compound with one d electron that really has none, as it does the metal SrVO₃, and VO₂, whose ions really pair.", "With a U, an order of the d orbitals can distort a crystal far more than it really does."], "caution": "Some of these results are doubtful; see the notes after them.", "structure": {"cell": {"a": 5.362, "b": 5.362, "c": 5.699, "alpha": 62.13, "beta": 62.45, "gamma": 60.53}, "sites": [["Ca", "1a", 0, 0, 0], ["V", "1h", 0.5, 0.5, 0.5], ["F", "2i", 0.1669, 0.3909, 0.7204], ["F", "2i", 0.2789, 0.8379, 0.2733], ["F", "2i", 0.3843, 0.7168, 0.7278]], "relaxed_in": "r²SCAN+U (U = 1 eV on V)", "starting_structure": "a calculated one from the Materials Project"}, "values": {"magnetic_order": "ferromagnetic", "kind_of_order_is_decided_in_this_method": false, "net_moment_μB_per_formula_unit": 1.0, "magnetisation_T": 0.097, "site_moments_μB": {"V": 0.79}, "list_of_orders": [{"order": "parallel spins", "energy_meV_per_magnetic_atom": 0}, {"order": "spins opposed in half of the V–V pairs at 5.36 Å, none at 5.70 Å and none at 5.71 Å", "energy_meV_per_magnetic_atom": 0.1}, {"order": "spins opposed in none of the V–V pairs at 5.36 Å, all at 5.70 Å and all at 5.71 Å", "energy_meV_per_magnetic_atom": 0.1}, {"order": "spins opposed in half of the V–V pairs at 5.36 Å, all at 5.70 Å and none at 5.71 Å", "energy_meV_per_magnetic_atom": 0.1}, {"order": "spins opposed in all of the V–V pairs at 5.36 Å, all at 5.70 Å and none at 5.71 Å", "energy_meV_per_magnetic_atom": 0.1}]}, "ground_state": {"method": "r²SCAN+U", "program": "dft", "energy_above_hull_meV_per_atom": 0}, "notes_on_the_results": {"notes": ["By their coarse meshes of k-points, the list's energies can be several meV off.", "The lowest orders that were compared lie within 1 meV per magnetic atom of each other, so in this method the crystal would order only below about 10 K, if at all, unless other pairs of spins couple more strongly.", "The crystal's relaxation began in space group R-3 with 8 atoms in the primitive cell, and didn't keep that symmetry.", "The magnetic order is undecided, since the lowest states are too close to rank with confidence. One of them has opposed spins and no net moment, and the values are for another.", "This is the lowest state found from nine collinear starts. The list's distances and energies, per V, are from rougher runs with fewer k-points, on the structure relaxed from parallel spins. With the full k-points, and relaxed only where that promised a gain, the best other state lies 0.1 meV per V higher. The gap depends on the order: in r²SCAN+U and on the same k-points, another state, with opposed spins and no net moment, has a gap that is 0.07 eV wider. The list leaves out further states, from +0.1 up.", "The electrons with a U may settle in several states, and this is the lowest that a search found in this cell. The orbitals with a U have less symmetry than the starting structure, and the atoms were free to follow. A run that starts from free atoms' orbitals, with high parallel spins, ends instead in a metal. Before DFT's relaxation, which may have begun from a structure that a learned potential had relaxed, that lies 41 meV per atom above the lowest state that a search of the orbitals finds."]}}